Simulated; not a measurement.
{"formula": "ZnCr2Se4", "space_group": "Fd-3m", "property": "the gap and the moments in a hybrid functional", "method": {"name": "a hybrid functional, starting from the crystal as relaxed in r²SCAN", "program": "dft", "settings": {"hybrid": "r2SCAN0"}, "run_in": "r²SCAN0", "as_run": ["The DFT code calculated the crystal as relaxed in r²SCAN, with no atom moved and in its magnetic order, in r²SCAN0, which has 25% exact exchange at every range, with the rest of exchange and correlation from r²SCAN."], "in_general": "Bands and any moments are made self-consistent in the hybrid from the ground state's magnetic order, with atoms held and without spin–orbit coupling. The less a crystal screens, the more exact exchange it needs. In our tests against 125 nonmagnetic solids' measured gaps, HSE06 was mostly nearer where PBE0 gave under 5 eV, which averaged 0.5 too wide. PBE0 was nearer above. Beyond 6.5 eV both fell short. The DFT code gives the levels and the moments, and our own scripts find the band edges among them."}, "notes": ["The DFT code calculated the crystal as relaxed in r²SCAN, with no atom moved and in its magnetic order, in r²SCAN0, which has 25% exact exchange at every range, with the rest of exchange and correlation from r²SCAN."], "values": {"band_gap_by_r²SCAN0_in_eV": 2.19}, "structure": {"origin_choice": 2, "cell": {"a": 10.536}, "sites": [["Zn", "8a", 0.125, 0.125, 0.125], ["Cr", "16d", 0.5, 0.5, 0.5], ["Se", "32e", 0.2594, 0.2594, 0.2594]], "relaxed_in": "r²SCAN", "starting_structure": "a calculated one from the Materials Project"}, "notes_on_the_results": {"notes": ["Band gap (r²SCAN0): 2.19 eV, from the top of the valence bands at Γ in the majority spin to the bottom of the conduction bands at Γ in the other. The least direct gap within one spin is 2.41 eV, at Γ. r²SCAN's own gap is 0.68 eV, and its least direct gap within one spin is 0.77 eV.", "Moments in r²SCAN0: Cr 3.03 (2.92 before) μB, with a net moment of 6.00 μB per formula unit."]}, "run_times": {"this_calculation": ["r²SCAN0 single point (14 atoms, 3×3×3 k-mesh, spin-polarised): 31 s on 16 vCPUs (Intel Xeon).", "r²SCAN0 single point with band energies (14 atoms, 3×3×3 k-mesh, bands at 5 k-points, spin-polarised): 75 s on 16 vCPUs (Intel Xeon).", "Together these used 28 vCPU-minutes."]}}